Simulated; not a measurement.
{"formula": "CaZn(SO4)2", "space_group": "C2/m", "property": "point defect", "of": {"defect": "Ca vacancy"}, "method": {"name": "r²SCAN supercell at one k-point, searched from several starting structures in PBEsol, corrected for its size, and set against HSE06's band edges", "program": "VASP 6.6.1, with our DFT code for the band edges and the permittivity, and pydefect 0.10.1 for the correction"}, "notes": ["Only the nearest neighbours are listed, so longer bonds may be left out.", "The remaining notes are on the crystal's structure and ground state.", "The gap in r²SCAN is typically 20 to 30% too narrow, by our tests."], "caution": "Some of these results are doubtful; see the notes after them.", "values": {"stable_charges": null, "transition_levels": null, "formation_energy_with_fermi_level_at_valence_band_top_eV": null, "formation_energy_with_fermi_level_in_mid_gap_eV": null}, "structure": {"cell": {"a": 7.987, "b": 5.249, "c": 7.062, "beta": 92.79}, "sites": [["Ca", "2a", 0, 0, 0], ["Zn", "2c", 0, 0, 0.5], ["S", "4i", 0.3626, 0, 0.7288], ["O", "4i", 0.2468, 0, 0.5628], ["O", "4i", 0.2806, 0, 0.9106], ["O", "8j", 0.0287, 0.2682, 0.276]], "relaxed_in": "r²SCAN", "starting_structure": "a calculated one, made by putting other elements into a structure from the Materials Project or the Crystallography Open Database and relaxing it with the learned potential PET-OMat"}, "ground_state": {"method": "r²SCAN", "program": "our DFT code", "energy_above_hull_meV_per_atom": 16, "magnetic_order": "none"}, "notes_on_the_results": {"notes": ["By its imaginary polar vibration the perfect crystal would distort at 0 K, and these numbers are for the undistorted form.", "Charges from +2 to −2 were calculated, in a supercell of 96 atoms whose images lie 10.5 Å apart. There, at one mean-value k-point, away from Γ, VASP relaxed 30 defect structures with PBEsol, and then, with r²SCAN, the best at each charge that the defect held. A relaxation stops, often at its first step in the second functional, once it is predicted to gain under 4 meV more in the first or 8 meV in the second, and that gain is counted. One that runs out of steps may have up to 50 meV left. The size correction (after Kumagai and Oba) uses a static permittivity taken as 6 to 75 by axis. In our DFT code's perturbation theory with r²SCAN a polar vibration is imaginary, at 46i cm⁻¹, so the crystal has no static permittivity of its own, and that vibration is taken as real and very soft.", "The band edges are HSE06's, by our DFT code, 7.1 eV apart. Aligned by the mean electrostatic potential, HSE06's valence-band top lies 0.88 eV below r²SCAN's, and its conduction-band bottom 0.45 eV above r²SCAN's, whose gap is 5.75 eV with the supercell's settings. Unless it is said below, a deep level stays put while those edges move, so its depth changes by that edge's shift.", "The defect's levels aren't settled, since the perfect crystal itself gains by the distortion that the defect sets off.", "What follows is what came out all the same, and none of it is settled. Started from the distortion around one of the defect's states, the perfect supercell falls by 0.17 eV in PBEsol, and each state's energy may hold a gain of that kind. As the Fermi level rises through the gap, the defect's charge goes from +2 to 0, then −2. (+2/0) isn't settled: at a charge of +1, its electron might trap itself in so polar a crystal, and no distortion that would trap it was calculated. Whatever that state's energy, the charges +2 and 0 cross 0.34 eV above the valence-band top and 6.75 eV below the conduction-band bottom. The charge of 0 may not be stable at all, since the state at a charge of +1 may lie lower. (0/−2) lies 0.79 eV above the valence-band top and 6.30 eV below the conduction-band bottom. It takes more than one electron at once (negative U), and there the charge −1 lies 0.76 eV higher.", "At a charge of −2, its 6 nearest O (at first 2.36 to 2.41 Å away) move by 0.1 to 0.3 Å outwards. At a charge of 0, one O atom nearby moves 1.8 Å towards the site, and then has 1 S at 1.43 Å, while one other O atom moves 1.7 Å, and two O have formed a bond of 1.49 Å. At a charge of +2, one O atom nearby moves 1.9 Å, and then has 2 O at 1.39 to 1.53 Å, while one other O atom moves 1.1 Å towards the site.", "Formation energy, not settled: −1.97 eV with the Fermi level in mid-gap (2.85 eV at the valence-band top and −9.06 eV at the conduction-band bottom), under the conditions of growth that favour the defect most, with a chemical potential, counted from the element at 0 K, of −8.27 eV for Ca, in equilibrium with O₂ gas at 1000 K and 1 bar, solid CaSO₄ from the Materials Project, solid ZnSO₄ (structure by analogy) and solid ZnS₂O₇ (structure by analogy). Under the conditions that favour it least, it costs 1.92 eV more. Where the energy is below zero, the defect would form until it had moved the Fermi level. These energies put the crystal 16 meV per atom above its competing phases of other formulas, which is within the functional's error, so it is taken as level with them, which narrows the chemical potentials' range or fixes them.", "At a charge of +2, +1 and 0 at least one starting structure didn't settle, or rearranged the whole cell, and is left out. At a charge of 0 or above, the vacancy's holes can bond the anions around it in many ways. So further starting structures brought those anions together, or moved one towards the empty site. The most promising new structures, if any, were also relaxed in r²SCAN, and count where it finds them clearly lower. A still lower one isn't ruled out. Not every starting structure settled in the search for a distortion that traps a hole at a charge of −2, so a lower state at a charge of −1 may have been missed.", "These further numbers aren't settled. At a charge of −1 the search for a trapped hole found one that is bound by 1.72 eV, but without the hole that structure relaxes in PBEsol to 0.22 eV below the counted one at −2. The distortion that traps the hole costs 1.61 eV, so that its light would peak at 3.76 eV. With a calculated band mass of 0.54 free-electron masses, a hydrogen-like model would bind the electron at a charge of +1 by roughly 0.14 eV."], "on_the_method": {"known_error": "This sort of defect wasn't checked systematically, but donors' levels deeper than 0.1 eV were 0.4 eV from measured ones on average, and anion vacancies' 0.6 eV; formation energies were 0.5 eV off for Schottky and Frenkel pairs, nearly all in halides, and a like calculation of neutral oxygen vacancies was 0.8 eV off."}}, "run_times": {"this_property": ["Our DFT code, r²SCAN single point (12 atoms, 60 k-points): 12 s on 4 vCPUs (Intel Xeon).", "Our DFT code, HSE06 single point with band energies (12 atoms, 48 k-points, bands at 3 k-points): 35 s on 16 vCPUs (Intel Xeon).", "Our DFT code, r²SCAN single point with band energies (12 atoms, 147 k-points, bands at 4 k-points): 14 s on 4 vCPUs (Intel Xeon).", "Our DFT code, r²SCAN DFPT Γ-point phonons, permittivity and Born charges with their ground state (12 atoms, 60 k-points, further k-points of its own for the field's response): 13 s on 16 vCPUs (AMD EPYC).", "pydefect, finite-size charge corrections, 28 runs: 2 to 12 s each on 4 vCPUs, summing to 1.9 min.", "Its runs, timed or not, include those on the perfect crystal, and any on an element, but not those behind its hull of competing phases."]}}